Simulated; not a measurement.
{"material": "monolayer WSe₂ on Co(10-10)", "family": "contacts to monolayer semiconductors", "design": {"channel": "WSe2", "contact": "Co", "face": "(10-10)"}, "system": "monolayer WSe₂ on Co(10-10)", "channel": "WSe₂", "contact": "Co", "contact_structure": "hcp", "contact_face": "(10-10)", "method": "One unstrained sheet on a slab of the contact, relaxed in r²SCAN+rVV10 by our DFT code, with 0.1 eV of Gaussian smearing, from a structure that the learned potential PET-MAD had chosen and relaxed. The free sheet's HSE06 band edges, with spin–orbit shifts from r²SCAN in VASP, are placed by the electrostatic potential at the sheet's innermost atoms. The values are the cells' weighted mean.", "check_against_measurements": {"summary": "Against published spectra of 18 monolayers on clean conductors (such as those of Bruix et al.), hole barriers were 0.20 eV off (root mean square, and 0.64 at worst), and the change from one channel to another 0.13 eV off, while three monolayer transistors' electron barriers (Xing et al. and Liu et al.) were 0.16 to 0.63 eV under the calculated ones. The change from one contact to another is much less sure: in those spectra it was 0.23 eV off, no better than predicting no change (0.20), and in devices, mostly of thicker flakes that were calculated as one sheet, it was 0.34 eV off against 0.42, a gain that rests on one laboratory's series, with only 5 of 14 large calculated changes measured at half their size or more. One more measured contact gave no result, as its relaxation didn't settle. A later comparison, with one spectrum each of MoSSe, WSSe, PtTe₂, phosphorene, arsenene and PbI₂ (such as that of Sakano et al.), was worse: their hole barriers were 0.38 eV off (0.73 for phosphorene), and a change of channel 0.41 eV, against 0.73 for predicting none. Beyond those, only the dichalcogenides of Mo and W, PtSe₂, InSe and GaSe were compared. The other properties, the metallic compounds and most of the other contacts weren't.", "properties": {"electron barrier": {"bar": "missed, with an error of 0.23 eV in a change of contact in spectra, against 0.20 for predicting no change, though it met the bar in devices and, over all the spectra, for a change of channel", "least_change_taken_as_resolved": "0.45 eV"}, "hole barrier": {"bar": "missed, with an error of 0.23 eV in a change of contact in spectra, against 0.20 for predicting no change, though it met the bar in devices and, over all the spectra, for a change of channel", "least_change_taken_as_resolved": "0.45 eV"}}, "failed": {"a barrier's change between two contacts, against spectra": "an error in a change of 0.23 eV, against a bar of 0.40 and 0.20 for predicting no change, though it beat that against devices"}}, "limits": "This is an ideal, clean and static contact to an undoped sheet, unlike a metal that is evaporated straight onto one. The free sheet's edges are moved rigidly, which leaves out the contact's screening of the gap and the mixing of their states. Barriers read from transistors can be far lower. Only Fe, Co and Ni have spin, and no charge density wave is looked for. The sheet can shift one thin slab's work function by up to about 0.3 eV.", "caution": "Some of these results are doubtful; see the notes after them.", "definitions": "The electron barrier is the sheet's conduction edge less the Fermi level, and the hole barrier the Fermi level less its valence edge. The spacing is between the two facing planes of atoms. The work of separation parts the two without letting either relax.", "free_sheet": {"lattice_A": [3.299, 3.299], "ionisation_energy_eV": 5.229, "electron_affinity_eV": 3.48}, "values": {"electron_barrier_eV": 0.714, "hole_barrier_eV": 1.036, "work_function_of_slab_underside_eV": 4.857, "vacuum_level_change_on_adding_sheet_eV": -0.671, "rigid_work_of_separation_J_per_m2": 0.934, "spacing_between_outer_planes_A": 2.318}, "cells": [{"contact_thickness": "8 planes", "contact_strains": [0.0432, 0.0178], "area_A2": 94.24, "weight": 0.5, "values": {"electron_barrier_eV": 0.708, "hole_barrier_eV": 1.042, "work_function_of_slab_underside_eV": 4.869, "vacuum_level_change_on_adding_sheet_eV": -0.692, "rigid_work_of_separation_J_per_m2": 0.925, "spacing_between_outer_planes_A": 2.317}, "largest_force_eV_per_A": 0.038, "structure_from_learned_potential": {"cell_A": [[-6.598, 0.0, 0.0], [-1.649, -14.284, 0.0], [0.0, 0.0, 26.034]], "symbols": ["W", "Se", "Se", "W", "Se", "Se", "W", "Se", "Se", "W", "Se", "Se", "W", "Se", "Se", "W", "Se", "Se", "W", "Se", "Se", "W", "Se", "Se", "W", "Se", "Se", "W", "Se", "Se", "Co", "Co", "Co", "Co", "Co", "Co", "Co", "Co", "Co", "Co", "Co", "Co", "Co", "Co", "Co", "Co", "Co", "Co", "Co", "Co", "Co", "Co", "Co", "Co", "Co", "Co", "Co", "Co", "Co", "Co", "Co", "Co", "Co", "Co", "Co", "Co", "Co", "Co", "Co", "Co", "Co", "Co", "Co", "Co", "Co", "Co", "Co", "Co", "Co", "Co", "Co", "Co", "Co", "Co", "Co", "Co", "Co", "Co", "Co", "Co", "Co", "Co", "Co", "Co", "Co", "Co", "Co", "Co", "Co", "Co", "Co", "Co"], "positions_A": [[-11.866, -11.748, 17.352], [-11.844, -9.806, 18.964], [-11.86, -9.905, 15.572], [-8.519, -11.758, 17.332], [-8.534, -9.804, 18.942], [-8.521, -9.889, 15.627], [-10.206, -8.923, 17.248], [-10.2, -6.964, 18.837], [-10.169, -7.047, 15.52], [-11.86, -6.038, 17.15], [-11.852, -4.171, 18.864], [-11.833, -4.105, 15.468], [-6.875, -8.89, 17.249], [-6.892, -6.951, 18.854], [-6.922, -7.028, 15.457], [-8.536, -6.033, 17.17], [-8.524, -4.145, 18.853], [-8.51, -4.088, 15.515], [-10.211, -3.191, 17.238], [-10.214, -1.328, 18.965], [-10.25, -1.259, 15.631], [-6.871, -3.151, 17.207], [-6.913, -1.314, 18.956], [-6.9, -1.171, 15.592], [-8.572, -0.333, 17.313], [-8.546, 1.571, 19.0], [-8.557, 1.593, 15.714], [-5.264, -0.303, 17.337], [-5.252, 1.58, 19.034], [-5.237, 1.581, 15.637], [-1.203, -9.626, 13.459], [-3.655, -12.689, 13.454], [-0.582, -4.727, 13.44], [-3.11, -7.908, 13.432], [-5.646, -11.04, 13.502], [-0.035, -0.065, 13.498], [-2.527, -3.168, 13.445], [-5.099, -6.363, 13.489], [-4.476, -1.489, 13.471], [-1.363, -11.951, 12.934], [-2.268, -0.781, 12.918], [-0.804, -7.172, 13.046], [-3.413, -10.314, 12.92], [-5.959, -13.445, 12.947], [-0.246, -2.378, 12.927], [-2.847, -5.538, 12.912], [-5.419, -8.721, 12.94], [-4.856, -3.926, 13.063], [-6.689, -10.316, 11.527], [-2.657, -13.49, 11.527], [-6.139, -5.555, 11.527], [-2.108, -8.729, 11.527], [-4.673, -11.903, 11.527], [-5.59, -0.794, 11.527], [-1.558, -3.968, 11.527], [-4.124, -7.142, 11.527], [-3.574, -2.381, 11.527], [-6.964, -12.697, 10.94], [-1.283, -1.587, 10.94], [-6.414, -7.936, 10.94], [-2.382, -11.11, 10.94], [-4.948, -14.284, 10.94], [-5.864, -3.174, 10.94], [-1.833, -6.348, 10.94], [-4.398, -9.523, 10.94], [-3.849, -4.761, 10.94], [-5.681, -11.11, 9.486], [-1.649, -14.284, 9.486], [-5.131, -6.348, 9.486], [-1.1, -9.523, 9.486], [-3.665, -12.697, 9.486], [-4.582, -1.587, 9.486], [-0.55, -4.761, 9.486], [-3.116, -7.936, 9.486], [-2.566, -3.174, 9.486], [-5.956, -13.49, 8.912], [-0.275, -2.381, 8.912], [-5.406, -8.729, 8.912], [-1.374, -11.903, 8.912], [-2.291, -0.794, 8.912], [-4.856, -3.968, 8.912], [-0.825, -7.142, 8.912], [-3.39, -10.316, 8.912], [-2.841, -5.555, 8.912], [-4.673, -11.903, 7.453], [-5.59, -0.794, 7.453], [-4.124, -7.142, 7.453], [-6.689, -10.316, 7.453], [-2.657, -13.49, 7.453], [-3.574, -2.381, 7.453], [-6.139, -5.555, 7.453], [-2.108, -8.729, 7.453], [-1.558, -3.968, 7.453], [-4.948, -14.284, 7.0], [-5.864, -3.174, 7.0], [-4.398, -9.523, 7.0], [-6.964, -12.697, 7.0], [-1.283, -1.587, 7.0], [-3.849, -4.761, 7.0], [-6.414, -7.936, 7.0], [-2.382, -11.11, 7.0], [-1.833, -6.348, 7.0]]}, "structure_after_dft": {"cell_A": [[-6.598, 0.0, 0.0], [-1.649, -14.284, 0.0], [0.0, 0.0, 26.034]], "symbols": ["W", "Se", "Se", "W", "Se", "Se", "W", "Se", "Se", "W", "Se", "Se", "W", "Se", "Se", "W", "Se", "Se", "W", "Se", "Se", "W", "Se", "Se", "W", "Se", "Se", "W", "Se", "Se", "Co", "Co", "Co", "Co", "Co", "Co", "Co", "Co", "Co", "Co", "Co", "Co", "Co", "Co", "Co", "Co", "Co", "Co", "Co", "Co", "Co", "Co", "Co", "Co", "Co", "Co", "Co", "Co", "Co", "Co", "Co", "Co", "Co", "Co", "Co", "Co", "Co", "Co", "Co", "Co", "Co", "Co", "Co", "Co", "Co", "Co", "Co", "Co", "Co", "Co", "Co", "Co", "Co", "Co", "Co", "Co", "Co", "Co", "Co", "Co", "Co", "Co", "Co", "Co", "Co", "Co", "Co", "Co", "Co", "Co", "Co", "Co"], "positions_A": [[-11.889, -11.762, 17.515], [-11.86, -9.834, 19.144], [-11.87, -9.894, 15.786], [-8.544, -11.767, 17.505], [-8.554, -9.832, 19.134], [-8.54, -9.886, 15.799], [-10.211, -8.928, 17.453], [-10.213, -6.982, 19.062], [-10.184, -7.046, 15.737], [-11.875, -6.04, 17.389], [-11.878, -4.164, 19.092], [-11.857, -4.115, 15.718], [-6.901, -8.895, 17.458], [-6.908, -6.97, 19.084], [-6.93, -7.02, 15.713], [-8.549, -6.043, 17.407], [-8.558, -4.145, 19.078], [-8.568, -4.098, 15.735], [-10.242, -3.191, 17.453], [-10.234, -1.311, 19.148], [-10.266, -1.272, 15.803], [-6.9, -3.17, 17.427], [-6.934, -1.308, 19.141], [-6.924, -1.22, 15.782], [-8.587, -0.345, 17.488], [-8.57, 1.564, 19.157], [-8.578, 1.575, 15.846], [-5.285, -0.315, 17.511], [-5.274, 1.571, 19.194], [-5.274, 1.572, 15.812], [-1.197, -9.556, 13.474], [-3.652, -12.691, 13.481], [-0.557, -4.758, 13.397], [-3.171, -7.898, 13.446], [-5.71, -11.077, 13.505], [0.036, -0.019, 13.5], [-2.491, -3.187, 13.432], [-5.159, -6.364, 13.398], [-4.479, -1.561, 13.472], [-1.372, -11.929, 12.942], [-2.253, -0.766, 12.941], [-0.844, -7.169, 13.053], [-3.413, -10.342, 12.947], [-5.928, -13.464, 12.957], [-0.22, -2.345, 12.951], [-2.86, -5.541, 12.936], [-5.438, -8.758, 12.953], [-4.858, -3.944, 13.071], [-6.689, -10.316, 11.45], [-2.657, -13.49, 11.45], [-6.139, -5.555, 11.45], [-2.108, -8.729, 11.45], [-4.673, -11.903, 11.45], [-5.59, -0.794, 11.45], [-1.558, -3.968, 11.45], [-4.124, -7.142, 11.45], [-3.574, -2.381, 11.45], [-6.964, -12.697, 10.939], [-1.283, -1.587, 10.939], [-6.414, -7.936, 10.939], [-2.382, -11.11, 10.939], [-4.948, -14.284, 10.939], [-5.864, -3.174, 10.939], [-1.833, -6.348, 10.939], [-4.398, -9.523, 10.939], [-3.849, -4.761, 10.939], [-5.681, -11.11, 9.356], [-1.649, -14.284, 9.356], [-5.131, -6.348, 9.356], [-1.1, -9.523, 9.356], [-3.665, -12.697, 9.356], [-4.582, -1.587, 9.356], [-0.55, -4.761, 9.356], [-3.116, -7.936, 9.356], [-2.566, -3.174, 9.356], [-5.956, -13.49, 8.853], [-0.275, -2.381, 8.853], [-5.406, -8.729, 8.853], [-1.374, -11.903, 8.853], [-2.291, -0.794, 8.853], [-4.856, -3.968, 8.853], [-0.825, -7.142, 8.853], [-3.39, -10.316, 8.853], [-2.841, -5.555, 8.853], [-4.673, -11.903, 7.309], [-5.59, -0.794, 7.309], [-4.124, -7.142, 7.309], [-6.689, -10.316, 7.309], [-2.657, -13.49, 7.309], [-3.574, -2.381, 7.309], [-6.139, -5.555, 7.309], [-2.108, -8.729, 7.309], [-1.558, -3.968, 7.309], [-4.948, -14.284, 6.88], [-5.864, -3.174, 6.88], [-4.398, -9.523, 6.88], [-6.964, -12.697, 6.88], [-1.283, -1.587, 6.88], [-3.849, -4.761, 6.88], [-6.414, -7.936, 6.88], [-2.382, -11.11, 6.88], [-1.833, -6.348, 6.88]]}}, {"contact_thickness": "10 planes", "contact_strains": [0.0432, 0.0178], "area_A2": 94.24, "weight": 0.5, "values": {"electron_barrier_eV": 0.72, "hole_barrier_eV": 1.029, "work_function_of_slab_underside_eV": 4.844, "vacuum_level_change_on_adding_sheet_eV": -0.65, "rigid_work_of_separation_J_per_m2": 0.944, "spacing_between_outer_planes_A": 2.32}, "largest_force_eV_per_A": 0.037, "structure_from_learned_potential": {"cell_A": [[-6.598, 0.0, 0.0], [-1.649, -14.284, 0.0], [0.0, 0.0, 28.083]], "symbols": ["W", "Se", "Se", "W", "Se", "Se", "W", "Se", "Se", "W", "Se", "Se", "W", "Se", "Se", "W", "Se", "Se", "W", "Se", "Se", "W", "Se", "Se", "W", "Se", "Se", "W", "Se", "Se", "Co", "Co", "Co", "Co", "Co", "Co", "Co", "Co", "Co", "Co", "Co", "Co", "Co", "Co", "Co", "Co", "Co", "Co", "Co", "Co", "Co", "Co", "Co", "Co", "Co", "Co", "Co", "Co", "Co", "Co", "Co", "Co", "Co", "Co", "Co", "Co", "Co", "Co", "Co", "Co", "Co", "Co", "Co", "Co", "Co", "Co", "Co", "Co", "Co", "Co", "Co", "Co", "Co", "Co", "Co", "Co", "Co", "Co", "Co", "Co", "Co", "Co", "Co", "Co", "Co", "Co", "Co", "Co", "Co", "Co", "Co", "Co", "Co", "Co", "Co", "Co", "Co", "Co", "Co", "Co", "Co", "Co", "Co", "Co", "Co", "Co", "Co", "Co", "Co", "Co"], "positions_A": [[-10.945, -17.159, 19.197], [-10.936, -15.292, 20.91], [-10.918, -15.227, 17.511], [-7.619, -17.155, 19.216], [-7.609, -15.266, 20.898], [-7.595, -15.21, 17.561], [-9.296, -14.313, 19.283], [-9.299, -12.45, 21.011], [-9.335, -12.38, 17.677], [-10.947, -11.425, 19.385], [-10.934, -9.543, 21.083], [-10.92, -9.542, 17.688], [-5.955, -14.274, 19.252], [-5.998, -12.437, 21.002], [-5.985, -12.292, 17.637], [-7.656, -11.454, 19.36], [-7.629, -9.552, 21.048], [-7.641, -9.528, 17.761], [-9.302, -8.588, 19.402], [-9.279, -6.644, 21.013], [-9.294, -6.746, 17.624], [-5.954, -8.596, 19.379], [-5.969, -6.643, 20.99], [-5.956, -6.727, 17.674], [-7.64, -5.762, 19.297], [-7.636, -3.801, 20.884], [-7.604, -3.886, 17.571], [-4.311, -5.728, 19.297], [-4.327, -3.788, 20.902], [-4.356, -3.866, 17.503], [-1.091, -9.517, 15.499], [-3.562, -12.601, 15.516], [-0.544, -4.735, 15.478], [-3.074, -7.861, 15.544], [-5.72, -11.18, 15.542], [0.034, 0.002, 15.491], [-2.536, -3.191, 15.532], [-5.235, -6.455, 15.505], [-4.615, -1.557, 15.487], [-1.353, -11.894, 14.95], [-2.293, -0.757, 15.092], [-0.845, -7.141, 14.953], [-3.394, -10.274, 14.978], [-5.93, -13.492, 14.959], [-0.282, -2.367, 14.945], [-2.853, -5.546, 14.969], [-5.396, -8.776, 14.965], [-4.837, -3.998, 15.076], [-6.689, -10.316, 13.584], [-2.657, -13.49, 13.584], [-6.139, -5.555, 13.584], [-2.108, -8.729, 13.584], [-4.673, -11.903, 13.584], [-5.59, -0.794, 13.584], [-1.558, -3.968, 13.584], [-4.124, -7.142, 13.584], [-3.574, -2.381, 13.584], [-6.964, -12.697, 12.978], [-1.283, -1.587, 12.978], [-6.414, -7.936, 12.978], [-2.382, -11.11, 12.978], [-4.948, -14.284, 12.978], [-5.864, -3.174, 12.978], [-1.833, -6.348, 12.978], [-4.398, -9.523, 12.978], [-3.849, -4.761, 12.978], [-5.681, -11.11, 11.528], [-1.649, -14.284, 11.528], [-5.131, -6.348, 11.528], [-1.1, -9.523, 11.528], [-3.665, -12.697, 11.528], [-4.582, -1.587, 11.528], [-0.55, -4.761, 11.528], [-3.116, -7.936, 11.528], [-2.566, -3.174, 11.528], [-5.956, -13.49, 10.936], [-0.275, -2.381, 10.936], [-5.406, -8.729, 10.936], [-1.374, -11.903, 10.936], [-2.291, -0.794, 10.936], [-4.856, -3.968, 10.936], [-0.825, -7.142, 10.936], [-3.39, -10.316, 10.936], [-2.841, -5.555, 10.936], [-4.673, -11.903, 9.497], [-5.59, -0.794, 9.497], [-4.124, -7.142, 9.497], [-6.689, -10.316, 9.497], [-2.657, -13.49, 9.497], [-3.574, -2.381, 9.497], [-6.139, -5.555, 9.497], [-2.108, -8.729, 9.497], [-1.558, -3.968, 9.497], [-4.948, -14.284, 8.9], [-5.864, -3.174, 8.9], [-4.398, -9.523, 8.9], [-6.964, -12.697, 8.9], [-1.283, -1.587, 8.9], [-3.849, -4.761, 8.9], [-6.414, -7.936, 8.9], [-2.382, -11.11, 8.9], [-1.833, -6.348, 8.9], [-3.665, -12.697, 7.464], [-4.582, -1.587, 7.464], [-3.116, -7.936, 7.464], [-5.681, -11.11, 7.464], [-1.649, -14.284, 7.464], [-2.566, -3.174, 7.464], [-5.131, -6.348, 7.464], [-1.1, -9.523, 7.464], [-0.55, -4.761, 7.464], [-2.291, -0.794, 7.0], [-4.856, -3.968, 7.0], [-3.39, -10.316, 7.0], [-5.956, -13.49, 7.0], [-0.275, -2.381, 7.0], [-2.841, -5.555, 7.0], [-5.406, -8.729, 7.0], [-1.374, -11.903, 7.0], [-0.825, -7.142, 7.0]]}, "structure_after_dft": {"cell_A": [[-6.598, 0.0, 0.0], [-1.649, -14.284, 0.0], [0.0, 0.0, 28.083]], "symbols": ["W", "Se", "Se", "W", "Se", "Se", "W", "Se", "Se", "W", "Se", "Se", "W", "Se", "Se", "W", "Se", "Se", "W", "Se", "Se", "W", "Se", "Se", "W", "Se", "Se", "W", "Se", "Se", "Co", "Co", "Co", "Co", "Co", "Co", "Co", "Co", "Co", "Co", "Co", "Co", "Co", "Co", "Co", "Co", "Co", "Co", "Co", "Co", "Co", "Co", "Co", "Co", "Co", "Co", "Co", "Co", "Co", "Co", "Co", "Co", "Co", "Co", "Co", "Co", "Co", "Co", "Co", "Co", "Co", "Co", "Co", "Co", "Co", "Co", "Co", "Co", "Co", "Co", "Co", "Co", "Co", "Co", "Co", "Co", "Co", "Co", "Co", "Co", "Co", "Co", "Co", "Co", "Co", "Co", "Co", "Co", "Co", "Co", "Co", "Co", "Co", "Co", "Co", "Co", "Co", "Co", "Co", "Co", "Co", "Co", "Co", "Co", "Co", "Co", "Co", "Co", "Co", "Co"], "positions_A": [[-10.958, -17.16, 19.45], [-10.96, -15.284, 21.152], [-10.94, -15.235, 17.778], [-7.632, -17.163, 19.469], [-7.64, -15.265, 21.139], [-7.649, -15.222, 17.795], [-9.323, -14.312, 19.512], [-9.317, -12.431, 21.207], [-9.347, -12.393, 17.862], [-10.966, -11.435, 19.568], [-10.955, -9.549, 21.252], [-10.956, -9.549, 17.868], [-5.983, -14.29, 19.487], [-6.016, -12.428, 21.2], [-6.008, -12.343, 17.841], [-7.669, -11.465, 19.547], [-7.653, -9.555, 21.216], [-7.661, -9.545, 17.904], [-9.323, -8.599, 19.572], [-9.294, -6.671, 21.203], [-9.304, -6.728, 17.845], [-5.978, -8.602, 19.563], [-5.988, -6.668, 21.194], [-5.976, -6.721, 17.858], [-7.645, -5.763, 19.513], [-7.647, -3.818, 21.123], [-7.618, -3.88, 17.799], [-4.336, -5.731, 19.516], [-4.342, -3.807, 21.145], [-4.365, -3.855, 17.773], [-1.085, -9.519, 15.536], [-3.564, -12.677, 15.527], [-0.61, -4.724, 15.504], [-3.148, -7.903, 15.56], [-5.639, -11.129, 15.556], [0.075, -0.013, 15.491], [-2.597, -3.193, 15.459], [-5.229, -6.38, 15.53], [-4.594, -1.585, 15.454], [-1.336, -11.874, 15.002], [-2.296, -0.771, 15.14], [-0.846, -7.172, 15.008], [-3.358, -10.291, 15.019], [-5.903, -13.455, 15.014], [-0.3, -2.366, 14.995], [-2.874, -5.587, 15.016], [-5.407, -8.756, 15.001], [-4.88, -4.0, 15.121], [-6.689, -10.316, 13.507], [-2.657, -13.49, 13.507], [-6.139, -5.555, 13.507], [-2.108, -8.729, 13.507], [-4.673, -11.903, 13.507], [-5.59, -0.794, 13.507], [-1.558, -3.968, 13.507], [-4.124, -7.142, 13.507], [-3.574, -2.381, 13.507], [-6.964, -12.697, 12.996], [-1.283, -1.587, 12.996], [-6.414, -7.936, 12.996], [-2.382, -11.11, 12.996], [-4.948, -14.284, 12.996], [-5.864, -3.174, 12.996], [-1.833, -6.348, 12.996], [-4.398, -9.523, 12.996], [-3.849, -4.761, 12.996], [-5.681, -11.11, 11.416], [-1.649, -14.284, 11.416], [-5.131, -6.348, 11.416], [-1.1, -9.523, 11.416], [-3.665, -12.697, 11.416], [-4.582, -1.587, 11.416], [-0.55, -4.761, 11.416], [-3.116, -7.936, 11.416], [-2.566, -3.174, 11.416], [-5.956, -13.49, 10.936], [-0.275, -2.381, 10.936], [-5.406, -8.729, 10.936], [-1.374, -11.903, 10.936], [-2.291, -0.794, 10.936], [-4.856, -3.968, 10.936], [-0.825, -7.142, 10.936], [-3.39, -10.316, 10.936], [-2.841, -5.555, 10.936], [-4.673, -11.903, 9.35], [-5.59, -0.794, 9.35], [-4.124, -7.142, 9.35], [-6.689, -10.316, 9.35], [-2.657, -13.49, 9.35], [-3.574, -2.381, 9.35], [-6.139, -5.555, 9.35], [-2.108, -8.729, 9.35], [-1.558, -3.968, 9.35], [-4.948, -14.284, 8.86], [-5.864, -3.174, 8.86], [-4.398, -9.523, 8.86], [-6.964, -12.697, 8.86], [-1.283, -1.587, 8.86], [-3.849, -4.761, 8.86], [-6.414, -7.936, 8.86], [-2.382, -11.11, 8.86], [-1.833, -6.348, 8.86], [-3.665, -12.697, 7.298], [-4.582, -1.587, 7.298], [-3.116, -7.936, 7.298], [-5.681, -11.11, 7.298], [-1.649, -14.284, 7.298], [-2.566, -3.174, 7.298], [-5.131, -6.348, 7.298], [-1.1, -9.523, 7.298], [-0.55, -4.761, 7.298], [-2.291, -0.794, 6.891], [-4.856, -3.968, 6.891], [-3.39, -10.316, 6.891], [-5.956, -13.49, 6.891], [-0.275, -2.381, 6.891], [-2.841, -5.555, 6.891], [-5.406, -8.729, 6.891], [-1.374, -11.903, 6.891], [-0.825, -7.142, 6.891]]}}], "notes_on_the_results": {"notes": ["some of the sheet's atoms lie about a bond's length from the contact's, so mixed states may lie in its gap"]}, "run_times": ["starting structure from the learned potential PET-MAD, 2 runs (102 to 120 atoms): 62 to 73 s each on 16 vCPUs (Intel Xeon).", "r²SCAN+rVV10 relaxation in our DFT code, 2 runs (102 to 120 atoms): 1,965 to 3,832 s each on 60 vCPUs (AMD EPYC).", "r²SCAN+rVV10 single point in our DFT code, 2 runs (102 to 120 atoms): 1,683 to 2,764 s each on 60 vCPUs (AMD EPYC).", "r²SCAN+rVV10 single points on the whole and its two parts in our DFT code, 2 runs (102 to 120 atoms): 1,513 to 1,655 s each on 60 vCPUs (AMD EPYC)."]}